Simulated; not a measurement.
{"formula": "Rb4KNp3O12", "space_group": "I4/mmm", "property": "magnetic ordering temperature, exchange couplings and magnons", "method": {"name": "r²SCAN+U (U = 1 eV on Np) fit to collinear orders' energies, with a classical Monte Carlo", "program": "The DFT code and UppASD 6.0.2", "known_error": "Our tests had too few crystals with such spins to give its error."}, "notes": ["These values belong to the calculated collinear order, which may well not be the real one, and another order would have others.", "The couplings are from the energies of collinear orders, with the relaxed crystal held. 13 runs were made, in cells of up to 40 atoms. The k-meshes have 18 to 27 points.", "The Curie–Weiss temperature is much rougher than an ordering temperature, and can have the wrong sign where couplings compete.", "With the same couplings, quantum spins S would have mean-field and Curie–Weiss temperatures (S + 1)/S times as large as these classical ones.", "With a U the couplings and magnons may still be too strong. Classical spins order too low, which can hide that in the temperature.", "An element's sites are numbered as they come in the structure.", "The remaining notes are on the crystal's structure and ground state.", "The ground state's moments on neptunium are the spins alone, without the orbital moments that spin–orbit coupling brings. The real moments on neptunium, and their order, may be quite different, or they may vanish.", "With spin–orbit coupling a gap in r²SCAN+U is usually too narrow, so it needn't be nearer the real one than the gap without.", "r²SCAN+U can choose the wrong magnetic order, or give one to a crystal that really has none.", "With a U, an order of the f orbitals can distort a crystal far more than it really does."], "caution": "Some of these results are doubtful; see the notes after them.", "values": {"neel_temperature_K": null}, "structure": {"cell": {"a": 8.781, "c": 8.761}, "sites": [["Rb", "8f", 0.25, 0.25, 0.25], ["K", "2a", 0, 0, 0], ["Np", "2b", 0, 0, 0.5], ["Np", "4c", 0, 0.5, 0], ["O", "4d", 0, 0.5, 0.25], ["O", "4e", 0, 0, 0.2894], ["O", "8i", 0.2902, 0, 0], ["O", "8j", 0.2581, 0.5, 0]], "relaxed_in": "r²SCAN+U (U = 1 eV on Np)", "starting_structure": "a calculated one from the Alexandria database"}, "ground_state": {"method": "r²SCAN+U", "program": "dft", "energy_above_hull_meV_per_atom": 0, "magnetic_order": "antiferromagnetic"}, "notes_on_the_results": {"notes": ["Because of the f moments of Np, none of the figures below is given as a value.", "They are fitted to E = −Σ J e·e over pairs of unit vectors, so a positive J favours parallel spins. There are 6 couplings, out to 8.8 Å, which take in those of longer bonds. The fit misses the energies by 0.00 meV per spin, where those energies span 7.3 meV per spin. The spins are Np2 1.0 μB, by the orders' net moments. Spin–orbit coupling is left out, and the functional describes the f moments of Np badly, so what follows may be far from the truth.", "The chief couplings in meV, each with the first atom's number of such neighbours and how their spins lie: Np2–Np2 −3.61 (2 at 4.38 Å, opposed), −0.01 (4 at 6.21 Å, opposed), 0.00 (8 at 7.60 Å, parallel), −0.01 (2 at 8.76 Å, parallel), +0.06 (2 at 8.78 Å, parallel), −0.01 (2 at 8.78 Å, parallel).", "All of one atom's couplings add up to: Np2 +7.33 meV. In such a sum each counts as positive where it favours this order. In the model, parallel spins lie 7.3 meV per spin above this order, with the structure held.", "In the model this order is stable against every small turn, so no spiral, canting or other order lies lower.", "In a classical Monte Carlo (UppASD) it orders at 5.4 K, against 28 K in mean field. Its couplings of over a twentieth of the strongest join the spins only into chains. The Monte Carlo's figure then rests on what little holds the order together, and on the shape of the sample that was simulated, so it isn't given as a value. Whether and where the real crystal orders would also depend on quantum fluctuations and on the anisotropy, which is left out. The Curie–Weiss temperature is −28 K for these classical spins.", "Magnons, by UppASD's linear spin-wave theory without anisotropy: their band is 15 meV wide, and long waves travel at 9.6 km/s in the fastest direction and 1.7 in the slowest.", "The remaining notes are on the crystal's structure and ground state.", "The crystal's relaxation began in space group Im-3m with 20 atoms in the primitive cell, and didn't keep that symmetry."]}, "run_times": {"this_property": ["r²SCAN+U single point, 2 runs (20 atoms, 3×3×3 k-mesh, spin-polarised): 58 to 61 s each on 4 vCPUs (Intel Xeon).", "r²SCAN+U single point, 11 runs (40 atoms, spin-polarised): from 26 s to 3.5 min (both of those: 18 k-points) on 16 vCPUs, summing to 16 min.", "UppASD, classical Heisenberg Monte Carlo temperature scan with the model's ground state and spin waves (2 spins and 20 couplings per cell, supercells of some thousands of spins): 25 s on 16 vCPUs (AMD EPYC).", "Together these used 4.6 vCPU-hours."]}}